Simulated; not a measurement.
{"material": "amorphous B₅₇N₄₃ at 2.684 g/cm³", "family": "covalent amorphous films", "design": {"base": "B", "second": "N", "second_percent": 43, "third": null, "third_percent": 0, "fourth": null, "fourth_percent": 0, "packing": 78}, "nominal_atomic_percent": {"B": 57.0, "N": 43.0}, "method": "One cell of this glass, which learned potentials quenched from the melt and DFT then relaxed. One cell's values scatter about the glass's. Springs hindered gas molecules from forming while it was hot, and where there is Si they also hinder any O from bonding to C or H. The density is an input. So fast a quench leaves far more dangling bonds than a real film has, and the composition may really crystallise or unmix. VASP then calculated the cells in r²SCAN+rVV10 at one k-point, without spin. A cell counts as relaxed if no force is over 0.15 eV/Å. A learned potential proposes how the ions follow a strain or a field, and directions in which it slides are pinned. That can leave one cell's modulus a fifth too high. The moduli are Voigt's averages, an upper bound. Neighbours are counted within 0.4 Å of the sum of their covalent radii but not across four-membered rings, and their means are over the atoms other than hydrogen. The mean bond length averages each kind of bond's median, and leaves out bonds to hydrogen. The formation energy is from the elements' crystals and molecules, whose runs had their own cutoff and k-meshes, with no correction. The electrons' responses are plain r²SCAN's. The spectrum is of independent electrons on a finer mesh, with the empty bands raised by HSE06's shift. The index is at 633 nm, from ε∞ in a finite field, with that spectrum's dispersion. A defect's absorption can pull a cell's index below √ε∞.", "check_against_measurements": {"summary": "Against measurements on deposited films, at their measured densities, this method's mean error, and its root-mean-square error in a change, were: Young's modulus 15% high and 31% (9 cases, and 4 with no value); index 31% high and 76% (10 cases, and 7 with no value); dielectric constant κ 4% low and 23% (13 cases, and 1 with no value). Over amorphous materials of all sorts, they were 1% high and 2% for 50 bond lengths, and 1% high and 13% for 53 coordination numbers. The index did no better than predicting no change. No formation energy or thermal conductivity was compared.", "properties": {"Young's modulus": {"bar": "missed, with an error in a change of 31%, against a bar of 22% and 143% for predicting no change", "least_change_taken_as_resolved": "37%"}, "dielectric constant κ": {"bar": "missed, with an error in a change of 23%, against a bar of 15% and 40% for predicting no change", "least_change_taken_as_resolved": "27%"}, "mean bond length": {"bar": "missed, with an error in a change of 2.7% among films, against a bar of 2% and 22% for predicting no change", "least_change_taken_as_resolved": "4%"}, "mean coordination number": {"bar": "missed, with an error in a change of 13% (15% among films), against a bar of 10% and 69% for predicting no change", "least_change_taken_as_resolved": "17%"}}, "failed": {"refractive index": "an error in a change of 76%, against a bar of 3.5% and 18% for predicting no change"}}, "atoms_in_the_cell": {"B": 57, "N": 43}, "density_g_per_cm3": 2.684, "youngs_modulus_gpa": 393.783, "mean_coordination": 3.6, "mean_bond_length_angstrom": 1.553, "formation_energy_ev_per_atom": -0.75, "pressure_gpa": 0.189, "static_dielectric_constant": 8.661, "refractive_index": 2.436, "bulk_modulus_gpa": 231.718, "shear_modulus_gpa": 161.816, "electronic_dielectric_constant": 5.514, "hse06_gap_between_levels_at_gamma_ev": 1.757, "failures": [], "structure_from_the_learned_potential": {"cubic_cell_side_angstrom": 9.101, "positions_angstrom": {"B": [[5.329, 5.017, 4.451], [3.968, 1.756, 3.247], [5.28, 7.722, 1.08], [7.458, 2.679, 7.771], [0.019, 8.127, 6.191], [8.668, 4.678, 8.295], [2.371, 1.927, 2.856], [1.182, 4.648, 3.382], [3.708, 3.113, 1.184], [8.258, 5.883, 3.902], [1.31, 2.08, 4.029], [2.191, 8.135, 4.759], [1.945, 2.482, 5.599], [3.937, 2.596, 8.31], [5.187, 8.835, 3.248], [4.691, 5.306, 1.972], [8.642, 5.49, 1.578], [0.378, 8.574, 1.206], [5.253, 0.355, 8.049], [5.934, 3.24, 2.589], [2.454, 1.196, 6.783], [1.417, 3.243, 7.745], [6.482, 3.607, 8.825], [0.867, 1.145, 5.349], [6.718, 7.706, 4.655], [7.74, 1.995, 0.98], [0.028, 6.734, 7.156], [0.841, 8.644, 3.494], [5.606, 1.72, 1.045], [7.557, 0.33, 2.886], [3.736, 2.4, 5.901], [8.977, 2.176, 3.173], [6.849, 7.197, 2.134], [6.208, 7.06, 8.2], [6.389, 5.833, 0.093], [2.843, 2.985, 4.233], [8.256, 0.347, 8.132], [6.807, 2.591, 3.894], [0.366, 4.578, 5.825], [2.032, 1.546, 0.352], [8.352, 1.366, 5.838], [3.244, 6.316, 8.069], [7.019, 8.495, 0.842], [8.99, 6.954, 8.84], [3.298, 7.654, 2.536], [3.82, 6.55, 5.786], [4.912, 4.58, 7.065], [2.068, 5.87, 1.185], [7.134, 5.865, 6.149], [3.326, 5.509, 3.588], [6.155, 8.207, 6.094], [1.996, 8.119, 0.061], [4.674, 1.022, 5.552], [4.123, 4.511, 0.371], [6.768, 3.294, 5.433], [2.833, 8.599, 6.949], [0.836, 3.416, 1.165]], "N": [[6.576, 3.017, 1.038], [8.595, 5.3, 6.848], [6.508, 7.03, 6.878], [5.34, 0.196, 6.587], [4.697, 0.754, 4.107], [8.368, 8.367, 0.098], [7.481, 6.528, 4.869], [3.068, 7.784, 5.771], [8.944, 8.819, 2.55], [0.899, 4.842, 1.896], [2.952, 5.436, 0.036], [7.975, 6.223, 2.545], [1.547, 0.248, 0.591], [1.258, 3.593, 6.364], [2.213, 8.147, 3.346], [0.193, 4.96, 4.384], [0.829, 8.688, 5.034], [4.875, 1.464, 8.828], [8.065, 5.571, 0.231], [2.541, 4.37, 3.782], [7.755, 1.457, 3.899], [1.162, 7.101, 0.746], [3.204, 6.197, 2.303], [0.611, 3.799, 8.762], [8.895, 2.509, 1.794], [5.733, 8.275, 8.856], [4.673, 2.35, 2.083], [4.042, 5.857, 6.971], [6.081, 4.623, 5.78], [4.311, 6.027, 4.548], [2.867, 7.756, 8.124], [2.357, 2.076, 8.108], [7.988, 1.647, 8.616], [5.666, 6.322, 1.386], [8.303, 0.102, 6.717], [4.43, 8.396, 2.066], [5.484, 4.632, 8.582], [6.533, 8.195, 3.311], [2.262, 2.577, 1.442], [7.547, 2.521, 6.352], [5.389, 4.551, 3.093], [4.22, 3.278, 7.03], [6.882, 0.768, 1.521]]}}, "structure_relaxed_by_dft": {"cubic_cell_side_angstrom": 9.101, "positions_angstrom": {"B": [[5.337, 5.048, 4.461], [4.087, 1.885, 3.408], [5.264, 7.702, 1.088], [7.407, 2.657, 7.745], [9.013, 8.126, 6.11], [8.703, 4.73, 8.257], [2.255, 2.036, 2.848], [1.182, 4.593, 3.356], [3.692, 3.131, 1.229], [8.233, 5.816, 3.864], [1.31, 2.043, 4.081], [2.174, 8.116, 4.775], [2.012, 2.452, 5.625], [3.919, 2.6, 8.315], [5.192, 8.829, 3.245], [4.659, 5.313, 1.981], [8.656, 5.485, 1.546], [0.355, 8.578, 1.191], [5.278, 0.361, 8.046], [5.964, 3.267, 2.568], [2.391, 1.205, 6.812], [1.424, 3.256, 7.738], [6.413, 3.553, 8.833], [0.87, 1.154, 5.507], [6.808, 7.701, 4.68], [7.721, 1.982, 0.984], [8.739, 6.802, 7.122], [0.825, 8.602, 3.494], [5.584, 1.691, 1.081], [7.547, 0.308, 2.901], [3.77, 2.367, 5.935], [8.999, 2.156, 3.178], [6.825, 7.145, 2.148], [6.238, 7.035, 8.189], [6.353, 5.79, 0.092], [2.895, 2.969, 4.213], [8.185, 0.35, 8.098], [6.788, 2.577, 3.898], [0.382, 4.549, 5.801], [2.01, 1.543, 0.356], [8.307, 1.393, 5.742], [3.316, 6.361, 8.078], [6.986, 8.496, 0.822], [8.923, 6.974, 8.813], [3.265, 7.634, 2.526], [3.89, 6.624, 5.798], [4.925, 4.6, 7.067], [2.06, 5.85, 1.145], [7.175, 5.787, 6.133], [3.32, 5.526, 3.6], [6.642, 8.4, 6.201], [1.98, 8.124, 0.028], [4.773, 1.015, 5.589], [4.091, 4.467, 0.311], [6.723, 3.313, 5.439], [2.856, 8.629, 6.966], [0.783, 3.427, 1.145]], "N": [[6.562, 3.02, 1.06], [8.586, 5.238, 6.805], [6.926, 7.052, 6.98], [5.463, 0.206, 6.604], [4.742, 0.761, 4.127], [8.33, 8.378, 0.083], [7.423, 6.431, 4.823], [3.071, 7.816, 5.782], [8.933, 8.811, 2.552], [0.905, 4.827, 1.864], [2.958, 5.416, 9.087], [7.989, 6.207, 2.514], [1.531, 0.246, 0.586], [1.312, 3.598, 6.345], [2.179, 8.089, 3.363], [0.181, 4.898, 4.349], [0.806, 8.683, 5.047], [4.837, 1.45, 8.853], [8.052, 5.575, 0.201], [2.555, 4.37, 3.787], [7.764, 1.457, 3.953], [1.133, 7.087, 0.679], [3.197, 6.173, 2.274], [0.573, 3.794, 8.738], [8.873, 2.505, 1.8], [5.745, 8.263, 8.863], [4.633, 2.318, 2.108], [4.198, 5.97, 7.009], [6.062, 4.634, 5.797], [4.304, 6.051, 4.551], [2.924, 7.79, 8.152], [2.335, 2.092, 8.13], [7.975, 1.636, 8.591], [5.652, 6.299, 1.397], [8.045, 0.079, 6.592], [4.412, 8.378, 2.091], [5.472, 4.618, 8.592], [6.528, 8.166, 3.334], [2.255, 2.576, 1.443], [7.531, 2.561, 6.325], [5.382, 4.555, 3.094], [4.204, 3.301, 7.038], [6.861, 0.754, 1.536]]}}, "run_times": ["melt and quenches on learned NEPs in LAMMPS, and an anneal on PET-MAD-S 1.6, 6 runs (100 atoms): 3,081 to 4,893 s each on 4 vCPUs (AMD EPYC, Intel Xeon).", "r²SCAN+rVV10 relaxation in VASP, 4 runs (100 atoms): 397 to 869 s each on 16 vCPUs (AMD EPYC, Intel Xeon).", "r²SCAN response to a field in VASP, 3 runs (100 atoms): 305 to 652 s each on 16 vCPUs (AMD EPYC, Intel Xeon).", "r²SCAN+rVV10 force constants in VASP, 2 runs (100 atoms): 678 to 828 s each on 16 vCPUs (AMD EPYC, Intel Xeon).", "r²SCAN+rVV10 elastic constants in VASP, 4 runs (100 atoms): 597 to 1,064 s each on 16 vCPUs (AMD EPYC, Intel Xeon).", "HSE06 levels in VASP, 3 runs (100 atoms): 60 to 88 s each on 16 vCPUs (AMD EPYC).", "r²SCAN optical spectrum in VASP, 3 runs (100 atoms): 262 to 373 s each on 16 vCPUs (AMD EPYC, Intel Xeon).", "r²SCAN+rVV10 force constants in VASP, with no result: 432 s on 16 vCPUs (AMD EPYC)."]}